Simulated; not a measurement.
{"formula": "WFePt2", "space_group": "P4/mmm", "property": "relaxed structure and formation energy", "method": {"name": "r²SCAN", "program": "our DFT code", "known_error": "On magnetic metals in our tests, it missed measured formation enthalpies by 0.08 eV per atom and volumes by 2% on average. Its competing phases and elements may have used any of our builds. Put on one zero, their energies agreed within 0.13 meV per atom in nine of ten, but about one magnetic run in fifty ended in another state."}, "notes": ["A learned potential took the relaxation's first steps, and DFT finished it. No distortion of lower symmetry was looked for, except any that an order of spins or orbitals brings, so the crystal may be unstable against one.", "The values with spin–orbit coupling rest on a further run, with no atom moved and the spins started along c. All the others leave it out. In our tests on six compounds, our DFT code and VASP differed by 0.01 eV per atom on average in the coupling's effect on the formation energy.", "The hull is built from a list of measured and predicted phases of these elements, in the same method. Most of those were relaxed by a learned potential and then loosely by DFT, which in a few left the potential's cell as it was.", "In our tests the cohesive energies of 22 transition metals missed by 0.4 eV per atom on average, and a compound carries its elements' errors in proportion.", "The states at the Fermi level are averaged over about 0.1 eV.", "The formation energy is relative to bcc W, ferromagnetic bcc Fe and fcc Pt.", "Our list of phases has no other structure of this formula, so none was compared.", "r²SCAN puts the magnetic metals Cr, Fe and Co too low in energy beside many of their compounds, so one that has been made can seem unstable, most of all where that element is among its competing phases. In our tests, the formation energies of CoSb, Co₂P, Zr₂Co, HfCo₂, FeGe, FeSi and Cr₃Si lay about 0.1 to 0.2 eV per atom above measured ones, but those of Pt's alloys with Cr or Fe (CrPt₃, FePt, FePt₃ and Fe₃Pt) lay about as far below.", "r²SCAN can give a metal moments that are too large, or that the real one lacks, and can choose the wrong order."], "structure": {"cell": {"a": 2.731, "c": 7.837}, "sites": [["W", "1a", 0, 0, 0], ["Fe", "1b", 0, 0, 0.5], ["Pt", "2h", 0.5, 0.5, 0.2544]], "relaxed_in": "r²SCAN", "before_relaxation": {"source": "a calculated one from the Alexandria database", "space_group": "P4/mmm", "cell": {"a": 2.757, "c": 7.824}, "sites": [["W", "1a", 0, 0, 0], ["Fe", "1b", 0, 0, 0.5], ["Pt", "2h", 0.5, 0.5, 0.2567]]}}, "values": {"formation_energy_eV_per_atom": -0.28, "energy_above_hull_meV_per_atom": 21, "cohesive_energy_eV_per_atom": 6.28, "band_gap_eV": 0.0, "states_at_fermi_level_per_eV_per_atom": 0.49, "unenhanced_sommerfeld_coefficient_mJ_per_K2_per_mol_of_atoms": 1.15, "density_g_per_cm3": 17.89, "volume_Å3_per_atom": 14.61, "magnetic_order": "antiferromagnetic", "kind_of_order_is_decided_in_this_method": true, "net_moment_μB_per_formula_unit": 0.0, "formation_energy_with_spin_orbit_eV_per_atom": -0.263, "band_gap_with_spin_orbit_eV": 0.0, "states_at_fermi_level_with_spin_orbit_per_eV_per_atom": 0.48, "dimensions_of_bonding": 3, "is_polar": false, "nearest_neighbours_Å": {"Fe–Pt": 2.73, "W–W": 2.73}, "neighbours": {"W": "4 W at 2.73 Å and 8 Pt at 2.78 Å [cuboctahedron]", "Fe": "8 Pt at 2.73 Å and 4 Fe at 2.73 Å [cuboctahedron]", "Pt": "4 Fe at 2.73 Å, 4 Pt at 2.73 Å and 4 W at 2.78 Å [cuboctahedron]"}, "shortest_distances_of_other_pairs_Å": {"W–Fe": 3.92}, "lowest_mixture_of_other_formulas": [{"formula": "FePt", "space_group": "P4/mmm", "share_of_atoms": 0.5, "formation_energy_eV_per_atom": -0.341, "structure_is_from": "the Materials Project"}, {"formula": "WPt2", "space_group": "Immm", "share_of_atoms": 0.375, "formation_energy_eV_per_atom": -0.348, "structure_is_from": "the Materials Project"}, {"formula": "W", "share_of_atoms": 0.125}], "energy_above_that_mixture_meV_per_atom": 21}, "run_times": {"relaxation_and_ground_state": ["The learned potential PET-OMat, first guess at the structure, which DFT may not use (4 atoms): 11 s on 4 vCPUs (AMD EPYC).", "Our DFT code, r²SCAN single point, 14 runs: from 6 s (4 atoms, 588 k-points, spin-polarised, light settings) to 43 s (16 atoms, 162 k-points, spin-polarised, light settings) on 4 vCPUs, summing to 3.5 min.", "Our DFT code, r²SCAN single point, 5 runs (spin-polarised): from 11 s (8 atoms, 770 k-points) to 25 s (16 atoms, 320 k-points, light settings) on 16 vCPUs (AMD EPYC), summing to 78 s.", "Our DFT code, r²SCAN relaxation (4 atoms, 600 k-points, spin-polarised, 3 steps): 19 s on 4 vCPUs (Intel Xeon).", "Our DFT code, r²SCAN relaxation, 4 runs (spin-polarised): from 10 s (8 atoms, 300 k-points, 4 steps) to 25 s (8 atoms, 1,734 k-points, 4 steps) on 16 vCPUs (AMD EPYC), summing to 60 s.", "Our DFT code, r²SCAN single point (8 atoms, 243 k-points, spin-polarised, light settings): 13 s on 4 vCPUs (AMD EPYC).", "Our DFT code, r²SCAN single point with band energies (8 atoms, 1,734 k-points, bands at 198 k-points, spin-polarised): 21 s on 16 vCPUs (AMD EPYC).", "Our DFT code, r²SCAN single point with density of states (8 atoms, 162 k-points, 1,296-point k-mesh for the density of states, spin-polarised): 10 s on 16 vCPUs (AMD EPYC).", "Our DFT code, r²SCAN+SOC single point with density of states (8 atoms, 162 k-points, 1,296-point k-mesh for the density of states): 19 s on 16 vCPUs (AMD EPYC).", "Together these used 67 vCPU-minutes."]}}